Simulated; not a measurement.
{"formula": "LaAuSb2", "space_group": "P4/nmm", "property": "the elastic constants, and the bulk, shear and Young's moduli", "method": {"name": "small strains, starting from the crystal as relaxed in revPBE+D3", "program": "our DFT code", "run_in": "revPBE+D3", "as_run": ["Our DFT code strained the relaxed crystal, in revPBE+D3."], "in_general": "The cell is strained slightly along each independent direction, its atoms are relaxed, and the elastic constants are read from the stresses, in the ground state's own method and magnetic order. The moduli are Hill's means for a dense polycrystal at 0 K. They say how a perfect crystal gives at first, and nothing of when it yields or breaks. Our DFT code, VASP or ABINIT gives the forces and stresses, and our own scripts fit the constants to them. Outside our DFT code they also relax the atoms, and they correct VASP's stress for its cutoff."}, "notes": ["Our DFT code strained the relaxed crystal, in revPBE+D3."], "structure": {"origin_choice": 2, "cell": {"a": 4.408, "c": 10.215}, "sites": [["La", "2c", 0.25, 0.25, 0.2532], ["Au", "2a", 0.75, 0.25, 0], ["Sb", "2b", 0.75, 0.25, 0.5], ["Sb", "2c", 0.25, 0.25, 0.821]], "relaxed_in": "revPBE+D3", "starting_structure": "a measured one from the Crystallography Open Database"}, "values": {"bulk_modulus_in_GPa": 77, "shear_modulus_in_GPa": 36, "Young's_modulus_in_GPa": 94}, "notes_on_the_results": {"notes": ["Elastic constants in GPa (atoms relaxed under strains of about 2%, x along a and y in the plane of a and b): C₁₁ = 126, C₁₂ = 57.7, C₁₃ = 59.7, C₃₃ = 92.9, C₄₄ = 40.3, C₆₆ = 53.3.", "A polycrystal, by Hill's mean: bulk modulus 77.0 GPa, shear modulus 36.3 GPa, Young's modulus 94.1 GPa, Poisson's ratio 0.30."]}, "run_times": {"this_calculation": ["Our DFT code, revPBE+D3 relaxation in a fixed cell for the elastic constants, 4 runs (8 atoms, 1,575 k-points): from 48 s to 60 s (both of those: 5 steps) on 16 vCPUs, summing to 3.7 min."]}}